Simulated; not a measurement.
{"formula": "Zn5SeS4", "space_group": "I-4m2", "property": "point defect", "of": {"defect": "Se on S's site", "site": ["S", "4f", 0, 0.5, 0.6468]}, "method": {"name": "HSE06 supercell at one k-point, with the atoms held where r²SCAN left them after a search in PBEsol, and corrected for its size", "program": "VASP 6.6.1, with our DFT code for the band gap and the permittivities, and pydefect 0.10.1 for the correction", "known_error": "This sort of defect wasn't checked systematically, but donors' levels deeper than 0.1 eV were 0.3 eV from measured ones on average, and anion vacancies' 0.5 eV."}, "notes": ["VASP then ran HSE06 on one of the defect's structures and on the perfect cell, with the atoms held. Those are the states that were stable in r²SCAN or might become so, and the hybrid hasn't tested any other charge. The valence-band top is the perfect cell's highest level, moved by r²SCAN's step from its k-point to the true top, and the gap of 3.0 eV is HSE06's by our DFT code.", "An electron that might trap itself beside it wasn't sought. Only the nearest neighbours are listed, so longer bonds may be left out.", "The remaining notes are on the crystal's structure and ground state.", "The gap in r²SCAN is typically 20 to 30% too narrow, by our tests."], "caution": "Some of these results are doubtful; see the notes after them.", "values": {"host_band_gap_eV": 3.05, "stable_charges": [0], "transition_levels": []}, "structure": {"cell": {"a": 3.851, "c": 27.201}, "sites": [["Zn", "2a", 0, 0, 0], ["Zn", "4e", 0, 0, 0.1957], ["Zn", "4e", 0, 0, 0.4022], ["Se", "2c", 0, 0.5, 0.25], ["S", "4f", 0, 0.5, 0.0489], ["S", "4f", 0, 0.5, 0.6468]], "relaxed_in": "r²SCAN", "starting_structure": "a calculated one from the Materials Project"}, "ground_state": {"method": "r²SCAN", "program": "our DFT code", "energy_above_hull_meV_per_atom": 6, "magnetic_order": "none"}, "notes_on_the_results": {"notes": ["Charges from +2 to −2 were calculated, in a supercell of 90 atoms whose images lie 11.6 Å apart. There, at one mean-value k-point, away from Γ, VASP relaxed 16 defect structures with PBEsol, and then, with r²SCAN, the best at each charge that the defect held. A relaxation stops, often at its first step in the second functional, once it is predicted to gain under 4 meV more in the first or 8 meV in the second, and that gain is counted. One that runs out of steps may have up to 50 meV left. The size correction (after Kumagai and Oba) uses a static permittivity of 8.7. Of two sites it is on the one that is lowest at a charge of 0, by 0.01 eV in PBEsol. Its other charges were started only there, and on another site its levels may differ.", "The defect is neutral at every Fermi level, with no level found in the gap. No positive state was found to be stable in the gap. No negative state was found to be stable in the gap.", "Counting from the valence-band top, the study from r²SCAN's energies, in the same gap, has no level in the gap.", "At a charge of 0, it has 4 Zn at 2.43 Å, where S had 4 Zn at 2.34 Å.", "HSE06 often makes so wide a gap too narrow, by a few tenths of an eV or, in the widest, by over 2 eV, so levels may lie further from one edge or both than is given, and one just inside the true gap may be missed."]}, "run_times": {"this_property": ["Our DFT code, r²SCAN single point (10 atoms, 49 k-points): 9 s on 4 vCPUs (AMD EPYC).", "Our DFT code, HSE06 single point (10 atoms, 49 k-points): 41 s on 16 vCPUs (AMD EPYC).", "Our DFT code, r²SCAN single point with band energies (10 atoms, 144 k-points, bands at 4 k-points): 14 s on 4 vCPUs (AMD EPYC).", "Our DFT code, r²SCAN DFPT Γ-point phonons, permittivity and Born charges with their ground state (10 atoms, 81 k-points, further k-points of its own for the field's response): 33 s on 16 vCPUs (AMD EPYC).", "pydefect, finite-size charge corrections, 13 runs: 3 to 4 s each on 4 vCPUs, summing to 42 s.", "Its runs, timed or not, include those on the perfect crystal, and the semilocal search for the defect's structures."]}}